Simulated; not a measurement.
{"formula": "Sb2Te3", "space_group": "R-3m", "property": "point defect", "of": {"defect": "Te vacancy", "site": ["Te", "6c", 0, 0, 0.2148]}, "method": {"name": "r²SCAN+rVV10 supercell at one k-point, searched from several starting structures in PBEsol, corrected for its size, and set against HSE06's band edges, with the energies of the states that are stable or nearly so from a larger supercell of 95 atoms", "program": "VASP 6.6.1, with our DFT code for the band edges and the permittivity, and pydefect 0.10.1 for the correction", "known_error": "Seven anion vacancies' levels were 0.6 eV from measured ones on average; formation energies were 0.5 eV off for Schottky and Frenkel pairs, nearly all in halides, and a like calculation of neutral oxygen vacancies was 0.8 eV off; those tests had no larger supercell."}, "notes": ["The remaining notes are on the crystal's structure and ground state.", "The ground state's two gaps alone don't show whether spin–orbit coupling has inverted the bands.", "Without spin–orbit coupling, a narrow gap in r²SCAN+rVV10 of a compound of Sb, Te, Hg or Tl can be too wide as well as too narrow.", "With spin–orbit coupling a gap in r²SCAN+rVV10 is usually too narrow, unless the bands are inverted, so it needn't be nearer the real one than the gap without."], "caution": "Some of these results are doubtful; see the notes after them.", "values": {"host_band_gap_eV": 0.43, "stable_charges": [2, 0], "further_charges_may_be_stable": true, "transition_levels": [{"charges": "+2/0", "above_valence_band_eV": 0.1, "below_conduction_band_eV": 0.33}], "formation_energy_with_fermi_level_at_valence_band_top_eV": {"+2": 1.01, "0": 1.22}, "formation_energy_with_fermi_level_in_mid_gap_eV": 1.22, "growth_for_these_energies": {"favours_the_defect": "most", "chemical_potentials_from_elements_at_0_K_eV": {"Te": -0.22}, "in_equilibrium_with": ["elemental Sb"]}, "opposite_growth": {"chemical_potentials_from_elements_at_0_K_eV": {"Te": 0.0}, "in_equilibrium_with": ["elemental Te"], "adds_to_formation_energy_eV": 0.22}}, "structure": {"cell": {"a": 4.284, "c": 30.999}, "sites": [["Sb", "6c", 0, 0, 0.3971], ["Te", "3a", 0, 0, 0], ["Te", "6c", 0, 0, 0.2148]], "relaxed_in": "r²SCAN+rVV10", "starting_structure": "a measured one from the Crystallography Open Database"}, "ground_state": {"method": "r²SCAN+rVV10", "program": "our DFT code", "energy_above_hull_meV_per_atom": 0, "magnetic_order": "none"}, "notes_on_the_results": {"notes": ["Charges from +2 to 0 were calculated, in a supercell of 50 atoms whose images lie 11.3 Å apart. There, at one mean-value k-point, away from Γ, VASP relaxed 14 defect structures with PBEsol, and then, with r²SCAN+rVV10, the best at each charge that the defect held. A relaxation stops, often at its first step in the second functional, once it is predicted to gain under 4 meV more in the first or 8 meV in the second, and that gain is counted. One that runs out of steps may have up to 50 meV left. The size correction (after Kumagai and Oba) uses a static permittivity of 26 to over 200 by axis, from our DFT code's perturbation theory with r²SCAN. That functional gives this crystal a direct gap of only 0.31 eV, so the permittivity is a rough one, from a coarse k-mesh that avoids the points of high symmetry. Each of two sites of Te had its own search through the charges. The numbers here are for the site Te2, on which the defect costs least in r²SCAN+rVV10, to within 0.1 eV, in mid-gap.", "Aligned by the mean electrostatic potential, HSE06's valence-band top lies 0.12 eV below r²SCAN+rVV10's, and its conduction-band bottom 0.04 eV above r²SCAN+rVV10's, whose gap is 0.28 eV with the supercell's settings. These values leave out spin–orbit coupling, which narrows the ground state's gap by 0.20 eV. Unless it is said below, a deep level stays put while those edges move, so its depth changes by that edge's shift.", "With r²SCAN+rVV10, VASP also relaxed the states that are stable or nearly so in a larger supercell, of 95 atoms whose images lie 14.9 Å apart, and corrected them likewise. That changed their energies by +0.02 eV at +2 and −0.05 eV at 0. The results include those changes, while the structures and any other state's energy are the first cell's. Counting from the valence-band top, the first cell alone gave (+2/0) unsettled at 0.14 eV.", "The level (+2/0) is where those two charges cross, but the charge +1 may be stable between them, since not every starting structure settled in the search for a distortion that traps its electron. The charge of 0 may not be stable at all, since the state at a charge of +1 may lie lower.", "At a charge of +2, its 3 nearest Sb (at first 3.00 Å away) move about 0.2 Å outwards. At a charge of 0, its 3 nearest Sb (at first 3.00 Å away) move by up to 0.2 Å outwards and 0.3 Å inwards.", "No run was made at a negative charge, since the search stops where PBEsol shows no level of the defect's own for more electrons, so such a state isn't ruled out. Not every starting structure settled in the search for a distortion that traps an electron at a charge of +2, so a lower state at a charge of +1 may have been missed.", "The levels on the other site are only for information, and are from r²SCAN+rVV10's energies in the first supercell, counted from HSE06's valence-band top. On Te1 it costs 0.22 eV more in mid-gap, and has (+2/0) unsettled at 0.16 eV. So a lower state on another site may have been missed.", "These further numbers aren't settled. With a calculated band mass of 0.27 free-electron masses, a hydrogen-like model would bind the electron at a charge of +1 by under 0.01 eV.", "With the Fermi level at the conduction-band bottom, Sb on Te's site and a distant vacancy of Sb together cost 2.0 eV less, so there this vacancy may turn into such a pair. A separate search, for the crystal's doping limits, found this defect lower in the first supercell, with a formation energy at the valence-band top of 1.77 eV at a charge of −2, though perhaps on another site. So a stable charge or a level may be missing or wrong here.", "The level (+2/0) lies inside r²SCAN's own valence band, and would leave the gap if it moved with that edge to HSE06's. The level (+2/0) lies so near the valence-band top that the charge +2 may not be stable. An element's sites are numbered in the order in which the structure lists them.", "The remaining notes are on the crystal's structure and ground state.", "Learned potentials relaxed some other structures of this formula and put them higher, and DFT didn't calculate them, so one may still be lower."]}, "run_times": {"this_property": ["Our DFT code, r²SCAN single point, 2 runs (5 atoms): 3 s (64 k-points) and 5 s (338 k-points) on 4 vCPUs (AMD EPYC 9R45).", "Our DFT code, r²SCAN single point with band energies (5 atoms, 169 k-points, bands at 88 k-points): 3 s on 16 vCPUs (Intel Xeon).", "Our DFT code, r²SCAN single point with band energies, 4 runs (5 atoms): from 3 s (121 k-points, bands at 4 k-points) to 5 s (169 k-points, bands at 23 k-points) on 4 vCPUs, summing to 16 s.", "Our DFT code, HSE06 single point with band energies (5 atoms, 100 k-points, bands at 8 k-points): 64 s on 16 vCPUs (AMD EPYC).", "Our DFT code, r²SCAN DFPT permittivity and Born charges with their ground state (5 atoms, 50 k-points): 73 s on 4 vCPUs (AMD EPYC).", "Our DFT code, r²SCAN DFPT Γ-point phonons with their ground state (5 atoms, 50 k-points): 2.5 min on 4 vCPUs (AMD EPYC).", "pydefect, finite-size charge corrections, 11 runs: 2 to 4 s each on 4 vCPUs, summing to 26 s.", "Its runs, timed or not, include those on the perfect crystal, and any on an element, but not those behind its hull of competing phases."]}}